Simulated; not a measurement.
{"formula": "Ta7Cr", "space_group": "R-3m", "property": "magnetic ground state among collinear orders", "method": {"name": "r²SCAN", "program": "dft", "known_error": "On metals of V to Ni other than oxides and halides in our tests, it told rightly whether a magnet has a net moment or is an antiferromagnet in 82 of 96, made strong magnets' net moments 14% too large on average, and gave moments to 13 of 22 that have no magnetic order. Its competing phases and elements may have used any of our builds. Put on one zero, their energies agreed within 0.13 meV per atom in nine of ten, but about one magnetic run in fifty ended in another state."}, "notes": ["The moments are spins alone, and a site's is that within a sphere whose radius is about 0.4 of its atom's shortest bond.", "A label such as Ta1 counts that element's sites, in the structure's order.", "The values with spin–orbit coupling rest on a further run, with no atom moved and the spins started along c. All the others leave it out.", "r²SCAN puts the magnetic metals Cr, Fe and Co too low in energy beside many of their compounds, so one that has been made can seem unstable, most of all where that element is among its competing phases.", "Plain r²SCAN's moments in the antiferromagnetic metals that we tested were about right where the measured ones are large, but 1 to 2 μB too high where those are about 2 μB or less. Plain r²SCAN also gives moments, small or large, to many metals that have no magnetic order."], "caution": "Some of these results are doubtful; see the notes after them.", "values": {"magnetic_order": "antiferromagnetic", "kind_of_order_is_decided_in_this_method": true, "net_moment_μB_per_formula_unit": 0.0, "site_moments_μB": {"Ta1": [0.12, -0.12], "Ta2": [0.13, -0.13], "Ta3": [0.09, -0.09], "Cr": [2.65, -2.65]}, "with_spin_orbit": {"sizes_of_spin_moments_μB": {"Cr": 2.66}}, "without_it_on_the_same_k_points": {"sizes_of_spin_moments_μB": {"Cr": 2.66}}, "list_of_orders": [{"order": "the ground state's order (spins opposed in all of the Cr–Cr pairs at 2.91 Å and none at 5.41 Å)", "energy_meV_per_magnetic_atom": -140}, {"order": "spins opposed in all of the Cr–Cr pairs at 2.91 Å and 1/3 at 5.41 Å", "energy_meV_per_magnetic_atom": -113}, {"order": "spins opposed in none of the Cr–Cr pairs at 2.91 Å and all at 5.41 Å", "energy_meV_per_magnetic_atom": -70}, {"order": "spins opposed in all of the Cr–Cr pairs at 2.91 Å and 2/3 at 5.41 Å", "energy_meV_per_magnetic_atom": -69}, {"order": "parallel spins", "energy_meV_per_magnetic_atom": 0}]}, "structure": {"cell": {"a": 9.269, "c": 11.304}, "sites": [["Ta", "6c", 0, 0, 0.1275], ["Ta", "18h", 0.1651, 0.8349, 0.4574], ["Ta", "18h", 0.1662, 0.8338, 0.7075], ["Cr", "6c", 0, 0, 0.3772]], "relaxed_in": "r²SCAN", "starting_structure": "a calculated one from the Alexandria database"}, "ground_state": {"method": "r²SCAN", "program": "dft", "energy_above_hull_meV_per_atom": 66}, "notes_on_the_results": {"notes": ["By their coarse meshes of k-points, the list's energies can be several meV off.", "Spins are opposed in all of the Cr–Cr pairs at 2.78 Å. The spins form (001) layers 1.0 to 2.8 Å apart, two up and two down.", "This is the lowest state found from nine collinear starts. The list's distances and energies, per Cr, are from rougher runs with fewer k-points, on the structure relaxed from parallel spins. With the two compared states relaxed and with the full k-points, this state lies 155 meV per Cr below parallel spins. The list leaves out further states, from −52 up."]}}